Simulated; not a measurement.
{"formula": "Ca3Ni2Cu2Sb4", "space_group": "P-3m1", "property": "Bader charges", "method": {"name": "r²SCAN, with Bader's analysis of the density", "program": "our DFT code", "known_error": "In our tests on over 100 crystals, our DFT code's and VASP's mean charges of an element differed by 0.01 e in the median, and by about 0.3 e at most, in perchlorates, where our DFT code's match a calculation with all the electrons."}, "notes": ["Sites are numbered by element in the order of the structure's list, and are given only where an element's atoms differ by 0.05 e or more.", "A Bader charge is not an oxidation state: in a salt it's usually smaller, and in an alloy it also counts how the atoms share the space.", "Our own script averages the atoms' charges, and gives any maximum of the density on a bond between two like atoms of a non-metal or metalloid to those atoms.", "Electrons between the atoms, as in an electride, count as an atom's unless the density has a maximum there.", "The values leave out spin–orbit coupling."], "values": {"mean_charges_e": {"Ca": 1.42, "Ni": -0.21, "Cu": -0.34, "Sb": -0.8}, "charges_of_unlike_sites_e": {"Sb1": -1.09, "Sb2": -0.51}, "mean_basin_volumes_Å3": {"Ca": 14.5, "Ni": 17.5, "Cu": 19.1, "Sb": 33.5}}, "structure": {"cell": {"a": 4.33, "c": 15.435}, "sites": [["Ca", "1a", 0, 0, 0], ["Ca", "2c", 0, 0, 0.2748], ["Ni", "2d", "1/3", "2/3", 0.4348], ["Cu", "2d", "1/3", "2/3", 0.8566], ["Sb", "2d", "1/3", "2/3", 0.1356], ["Sb", "2d", "1/3", "2/3", 0.5949]], "relaxed_in": "r²SCAN", "starting_structure": "a calculated one from the Alexandria database"}, "ground_state": {"method": "r²SCAN", "program": "our DFT code", "energy_above_hull_meV_per_atom": 68, "magnetic_order": "none"}, "run_times": {"this_property": ["Our DFT code, r²SCAN single point with Bader charges (11 atoms, 450 k-points): 32 s on 4 vCPUs (AMD EPYC)."]}}